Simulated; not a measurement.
{"step": "Rh(C2H4)2(acac)* → Rh(C2H4)(acac)* + C2H4*", "abbreviations": {"acac": "acetylacetonate, C5H7O2"}, "face": "Rh(211)", "about": "Part of a network of reactions for the thermal atomic layer deposition of Rh on itself. The slab was cut from the crystal at rev-vdW-DF2's lattice (a = 3.811 Å), and is 8.4 Å thick, with its lowest 50% of atoms held. It has (111) terraces three atoms wide, between (100) steps. In rev-vdW-DF2's tests of this slab with Cl, CO and an adatom, a finer k-mesh than the energies' moved an energy of adsorption by up to 0.02 eV (1.3%), a wider cell (where the site was the same) by 0.006 eV (0.4%), and more held layers by 0.03 eV (1.7%), where the percentages are of those energies' mean size. The clean slab has no moment in rev-vdW-DF2, but r²SCAN+rVV10 has a magnetic state that is 2 meV an atom lower, which isn't used.", "method": "Plane-wave PAW DFT in our DFT code. rev-vdW-DF2 made the structures and vibrations, from starts that learned potentials proposed, and r²SCAN+rVV10, optB88-vdW and RPBE are single points on those structures. optB88-vdW is close kin to rev-vdW-DF2, so their agreement shows little, and RPBE has no dispersion, so it binds large fragments too weakly. A star marks what is adsorbed. Each fragment is alone in its cell on a clean face, where a film that grows is crowded and rough. Energies are electronic, with no zero-point energy unless they say so. The slab is Rh120, with its lowest 60 atoms held, in a cell of 1.78 nm² by 27.5 Å, with a dipole correction. Its k-mesh is 2×2 shifted for structures and 2×2 shifted for energies, which are extrapolated from a Gaussian smearing of 0.2 eV. Each energy had a search for lower electronic states. rev-vdW-DF2's also tested for a magnet, and the other methods have spin only where it found one. Wavenumbers are with the slab held still, so by the reduced mass the stretch of a bond to one of its atoms is too low, by up to about half where that atom is much the lighter. Reactants and products are each at their lowest found, and apart, from runs that aren't among those timed here. For a metal complex that any cycle doses, a whole silane, H2, O2, O3 and N2O, that is only among the forms in which it lands from the gas. Free molecules and solids were relaxed in rev-vdW-DF2 too, in cells and meshes of their own, and each method has one cutoff for them and the slab. Atoms count as bonded within 1.22 times the sum of their covalent radii plus 0.1 Å, and hollows of different stacking aren't told apart.", "search": "The learned potential PET-MAD began 32 scans, and refined the lowest, which it also tried at 24 other places. Another learned potential climbed from 32 copies of the lowest tops. DFT tried 3 of the lowest paths, and a lower one may exist. Moves between sites and conformers are taken to be faster than the step. One calculator jumped between all these structures, which is the likely cause of any warning on its trajectory's energy.", "known_errors": ["Against 15 barriers of small molecules on Ru, Rh, Ir and NiAl, derived from measurements (three are those of functionals that match molecular beams, one of them RPBE), the mean absolute error was 0.41 eV (46% of the mean size) in rev-vdW-DF2, 0.50 (55%) in r²SCAN+rVV10, 0.35 (39%) in optB88-vdW and 0.16 (18%) in RPBE. On average rev-vdW-DF2 put the 7 from the gas 0.56 eV (77%) too low, the 5 splittings on the surface 0.29 eV (31%) too low and the 3 recombinations 0.28 eV (22%) too high. In rev-vdW-DF2, 29 differences between them of over 0.2 eV (0.87 on average) were 58% off, and 86% had the right sign. So rev-vdW-DF2 missed our pass mark (0.2 eV and 25%, with differences under 50% off and 85% right in sign). RPBE met it. Trends between faces are barely tested. No measured case had a halogen, a precursor or a large ligand, or was on Mo or a silicide.", "In all 26 whole reactions that were checked against tabulated enthalpies (of metal halides, carbonyls and RuO₄), all four methods put the way from the gaseous precursor to the film too far uphill, by a mean 1.6 to 1.9 eV a molecule (47% to 57% of the mean size). Their spread doesn't show this error, and how it's shared among the steps is unknown.", "A random 162 steps were searched again on PET-MAD alone, about three times as hard and from another seed. In rev-vdW-DF2 its top was over 0.1 eV lower (about 14% of a typical barrier) in 24, and that much higher in 11. Only 10 of the lower ones were converged saddles that lead to the products, and those were at most 0.5 eV lower.", "As a test of the program alone, VASP made r²SCAN+rVV10 single points on the same structures for 1099 steps of smaller fragments without spin. Its barriers differed from our DFT code's by a mean 0.004 eV (0.6% of their mean size), and by at most 0.03."], "outcome": "The top is a saddle that was converged on DFT's forces, with a negative curvature along its mode. DFT relaxations from its two sides gave the structures before and after it. Those could stop at 0.05 eV/Å, so either may be a shelf and no true minimum. It's the highest point of a path of several stages, not all of which DFT followed. An earlier saddle, 0.07 eV lower in rev-vdW-DF2, changes how the reactants are bound, and this top is from a further search that began beyond it.", "top_above_the_reactants_eV": {"r²SCAN+rVV10": 0.37, "optB88-vdW": 0.3, "RPBE": 0.38}, "top_above_the_free_molecule_eV": {"r²SCAN+rVV10": -3.01, "optB88-vdW": -2.46, "RPBE": 0.35, "signs": "differ, but only by RPBE's"}, "reaction_energy_eV": {"rev-vdW-DF2": -1.49, "r²SCAN+rVV10": -1.57, "optB88-vdW": -1.4, "RPBE": -1.4, "range": "0.17 eV, 12% of their mean size (0.17 eV without RPBE)", "signs": "agree"}, "rates": {"about": "By transition-state theory, at kT/h over the highest in free energy of the top and the two sides, with no tunnelling, diffusion or count of equivalent paths. Where two fragments meet, a constant is per site, and is to be multiplied by both coverages. The adsorbate's atoms vibrate harmonically on a rigid slab, with imaginary modes and those under 50 cm⁻¹ raised to that, which understates the entropy of what is loosely bound.", "°C": [200, 300, 400], "forward": {"rev-vdW-DF2_zero_point_change_to_the_top_eV": -0.07, "rev-vdW-DF2_prefactor_over_the_top_at_300_°C_per_s": "2.7e+13", "log10_rate_constant_per_s": {"rev-vdW-DF2": [10.5, 11.1, 11.5], "r²SCAN+rVV10": [10.2, 10.8, 11.3], "optB88-vdW": [10.8, 11.4, 11.7], "RPBE": [10.0, 10.7, 11.1], "range": [0.8, 0.7, 0.6], "range_without_RPBE": [0.6, 0.6, 0.4]}}, "backward": {"rev-vdW-DF2_zero_point_change_to_the_top_eV": 0.01, "rev-vdW-DF2_prefactor_over_the_top_at_300_°C_per_s": "3.8e+12", "log10_rate_constant_per_s": {"rev-vdW-DF2": [-6.9, -3.5, -1.1], "r²SCAN+rVV10": [-8.1, -4.5, -2.0], "optB88-vdW": [-5.6, -2.4, -0.2], "RPBE": [-6.5, -3.2, -0.9], "range": [2.5, 2.1, 1.8], "range_without_RPBE": [2.5, 2.1, 1.8]}}, "from_the_gas": {"about": "Of an ideal gas that is trapped at every collision, and then either leaves or takes this step, on 15 sites a nm².", "collisions_per_site_and_s_at_10_Pa": [5000.0, 4600.0, 4200.0], "log10_chance_per_collision": {"rev-vdW-DF2": [0.0, 0.0, 0.0], "r²SCAN+rVV10": [0.0, 0.0, 0.0], "optB88-vdW": [0.0, 0.0, 0.0], "RPBE": [-9.0, -8.4, -8.0], "range": [9.0, 8.4, 8.0], "range_without_RPBE": [0.0, 0.0, 0.0]}}}, "in_rev-vdW-DF2": {"apart": {"Rh(C2H4)2(acac)*": "Rh to 2 Rh; C to 1 Rh (×3); H to 1 Rh; O to 1 Rh (×2)", "Rh(C2H4)(acac)*": "Rh to 5 Rh; C to 1 Rh (×2); O to 2 Rh", "C2H4*": "C to 2 Rh; C to 1 Rh"}, "along_the_path": {"before": {"eV_against_the_top_on_the_structures_mesh": -0.19, "parting_Rh1–C11_Å": 2.16, "bonded": "Rh to 3 Rh; C to 1 Rh (×3); O to 1 Rh"}, "top": {"eV_against_the_top_on_the_structures_mesh": 0.0, "parting_Rh1–C11_Å": 3.06, "bonded": "Rh to 3 Rh; C to 1 Rh (×4); O to 1 Rh"}, "after": {"eV_against_the_top_on_the_structures_mesh": -0.32, "parting_Rh1–C11_Å": 3.66, "bonded": "Rh to 3 Rh; C to 1 Rh (×3); C to 2 Rh; O to 1 Rh"}}, "at_the_top": {"bonds_to_the_slab_Å": {"Rh1–Rh(s)": [2.56, 2.72, 2.76], "C8–Rh(s)": [2.18], "C11–Rh(s)": [2.18], "C20–Rh(s)": [2.21], "C22–Rh(s)": [2.18], "O27–Rh(s)": [2.06]}, "own_bonds_Å": {"Rh1–C2": 2.13, "Rh1–C5": 2.14, "C2–C5": 1.41, "C8–C11": 1.41, "C14–C18": 1.5, "Rh1–O19": 2.06, "C18–O19": 1.27, "C18–C20": 1.45, "C20–C22": 1.49, "C22–C23": 1.52, "Rh1–O27": 2.23, "C22–O27": 1.37}, "bader_charge_e": -0.27, "bader_charges_e": {"Rh1": 0.54, "C2": -0.09, "C5": -0.1, "C8": -0.1, "C11": -0.11, "C14": -0.01, "C18": 0.8, "O19": -1.06, "C20": -0.11, "C22": 0.49, "C23": 0.02, "O27": -1.0}, "work_function_eV": {"clean": 5.14, "with_it": 4.47}, "d_band_centre_of_the_bonded_atoms_when_clean_eV": -1.71, "largest_move_of_a_slab_atom_Å": 0.25, "wavenumbers_cm-1": "96i 59 64 68 76 82 104 111 127 129 134 137 171 188 195 202 226 241 280 312 328 372 382 392 417 433 514 536 576 601 644 681 787 798 801 834 857 868 885 920 925 939 950 956 970 976 989 1089 1164 1170 1179 1185 1194 1204 1307 1336 1344 1371 1388 1391 1393 1408 1421 1453 1462 1480 2823 2838 2899 2954 2959 2964 2981 2982 3016 3022 3022 3026 3065 3088 3108", "structure_Å": "Rh1 0.00 0.00 1.75; C2 -0.55 -1.46 3.20; H3 0.31 -1.98 3.62; H4 -1.19 -0.96 3.93; C5 -1.06 -1.85 1.94; H6 -0.62 -2.73 1.45; H7 -2.11 -1.66 1.68; C8 3.63 -0.68 1.60; H9 4.55 -1.15 1.24; H10 3.71 0.39 1.80; C11 2.65 -1.45 2.25; H12 2.79 -2.53 2.38; H13 2.02 -0.98 3.00; C14 -3.47 2.47 2.45; H15 -3.89 3.13 1.67; H16 -4.11 1.58 2.57; H17 -3.47 3.04 3.40; C18 -2.07 2.07 2.11; O19 -1.73 0.89 2.42; C20 -1.19 3.09 1.56; H21 -1.68 4.07 1.63; C22 0.26 3.18 1.90; C23 0.68 4.17 2.96; H24 0.42 3.76 3.96; H25 0.17 5.14 2.84; H26 1.77 4.33 2.94; O27 0.96 2.00 2.00; Rh(s) -0.53 -0.14 -0.74; Rh(s) 1.39 1.63 0.02; Rh(s) 1.99 -1.04 0.21; Rh(s) -1.12 2.53 -0.58; Rh(s) 0.82 4.24 0.08"}}, "notes": ["Whatever has over nine atoms other than H is in a wider cell than the rest. Each energy is taken against its own cell's clean slab."], "run_times": ["a search for a fragment's poses with the learned potential PET-MAD (147 atoms): 2,095 s on 16 vCPUs (AMD EPYC).", "a search for a step's saddles with the learned potential PET-MAD, 2 runs (147 atoms): 4,676 to 5,248 s each on 16 vCPUs (AMD EPYC, Intel Xeon).", "rev-vdW-DF2 search for a saddle and its ends in our DFT code, with the learned potential PET-MAD choosing the steps, 3 runs (147 atoms): 2,778 to 4,924 s each on 16 vCPUs (AMD EPYC, Intel Xeon).", "rev-vdW-DF2 relaxation of a slab in our DFT code (120 atoms): 124 s on 16 vCPUs (AMD EPYC).", "rev-vdW-DF2 single point on a slab in our DFT code, with a search for lower electronic states, 3 runs (120 to 147 atoms): 92 to 717 s each on 16 vCPUs (AMD EPYC).", "r²SCAN+rVV10 single point on a slab in our DFT code, with a search for lower electronic states, 2 runs (120 to 147 atoms): 231 to 912 s each on 16 vCPUs (AMD EPYC, Intel Xeon).", "optB88-vdW single point on a slab in our DFT code, with a search for lower electronic states, 2 runs (120 to 147 atoms): 123 to 150 s each on 16 vCPUs (AMD EPYC).", "RPBE single point on a slab in our DFT code, with a search for lower electronic states, 2 runs (120 to 147 atoms): 76 to 308 s each on 16 vCPUs (AMD EPYC, Intel Xeon).", "searches for saddles and their ends with a learned potential, and not DFT (147 atoms): 37 s on one shared H100.", "rev-vdW-DF2 force constants of an adsorbate by finite differences in our DFT code, 5 runs (147 atoms): 2,061 to 5,095 s each on 16 vCPUs (AMD EPYC, Intel Xeon)."]}